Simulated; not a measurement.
{"formula": "Mg2HgTe3", "space_group": "Cc", "property": "point defect", "of": {"defect": "interstitial Te"}, "method": {"name": "r²SCAN+rVV10 supercell at one k-point, searched from several starting structures in PBEsol, corrected for its size, and set against HSE06's band edges", "program": "VASP 6.6.1, with our DFT code for the band edges and the permittivity, and pydefect 0.10.1 for the correction", "known_error": "This sort of defect wasn't checked systematically, but donors' levels deeper than 0.1 eV were 0.4 eV from measured ones on average, and anion vacancies' 0.6 eV; formation energies were 0.5 eV off for Schottky and Frenkel pairs, nearly all in halides, and a like calculation of neutral oxygen vacancies was 0.8 eV off."}, "notes": ["Charges from +4 to −2 were calculated, in a supercell of 48 atoms whose images lie 12.1 Å apart. There, at one mean-value k-point, away from Γ, VASP relaxed 23 defect structures with PBEsol, and then, with r²SCAN+rVV10, the best at each charge that the defect held. A relaxation stops, often at its first step in the second functional, once it is predicted to gain under 4 meV more in the first or 8 meV in the second, and that gain is counted. One that runs out of steps may have up to 50 meV left. The size correction (after Kumagai and Oba) uses a static permittivity of 10.3 to 11.1 by axis.", "The remaining notes are on the crystal's structure and ground state.", "The gap in r²SCAN+rVV10 is typically 20 to 30% too narrow, by our tests.", "With spin–orbit coupling a gap in r²SCAN+rVV10 is usually too narrow, so it needn't be nearer the real one than the gap without."], "caution": "Some of these results are doubtful; see the notes after them.", "structure": {"cell": {"a": 7.917, "b": 13.709, "c": 7.936, "beta": 109.59}, "sites": [["Mg", "4a", 0, 0.0827, 0], ["Mg", "4a", 0.0044, 0.2496, 0.5006], ["Hg", "4a", 0.0025, 0.4159, 0.9991], ["Te", "4a", 0.3739, 0.0854, 0.1207], ["Te", "4a", 0.3771, 0.253, 0.6286], ["Te", "4a", 0.3832, 0.4161, 0.128]], "relaxed_in": "r²SCAN+rVV10", "starting_structure": "a calculated one from the Alexandria database"}, "values": {"host_band_gap_eV": 2.08, "stable_charges": [3, 2, 0], "further_charges_may_be_stable": true, "transition_levels": [{"charges": "+3/+2", "above_valence_band_eV": 0.04, "below_conduction_band_eV": 2.04}, {"charges": "+2/0", "above_valence_band_eV": 0.36, "below_conduction_band_eV": 1.72}], "formation_energy_with_fermi_level_at_valence_band_top_eV": {"+4": 1.18, "+3": 0.86, "+2": 0.9, "+1": 1.31, "0": 1.61, "-1": 4.27, "-2": 6.12}, "formation_energy_with_fermi_level_in_mid_gap_eV": 1.61, "growth_for_these_energies": {"favours_the_defect": "most", "chemical_potentials_from_elements_at_0_K_eV": {"Te": -0.09}, "in_equilibrium_with": ["the phases into which the crystal would decompose, in its place", "solid MgTe from the Materials Project", "solid MgTe₂ from the Materials Project"]}, "opposite_growth": {"chemical_potentials_from_elements_at_0_K_eV": {"Te": -0.32}, "in_equilibrium_with": ["the phases into which the crystal would decompose, in its place", "elemental Hg", "solid HgTe from the Materials Project"], "adds_to_formation_energy_eV": 0.23}, "unpaired_electrons": {"+3": 1, "+2": 0, "0": 0}, "capture_of_a_carrier": {"charge_before": 2, "captures": "electron", "zero_phonon_line_eV": 1.66, "relaxation_energy_eV": 0.66, "mean_phonon_energy_meV": null, "huang_rhys_factor": null, "classical_barrier_to_nonradiative_capture_eV": null, "emission_peak_if_radiative_eV": 1.0, "emission_width_at_300_K_eV": 0.44}}, "ground_state": {"method": "r²SCAN+rVV10", "program": "our DFT code", "energy_above_hull_meV_per_atom": 12, "magnetic_order": "none"}, "notes_on_the_results": {"notes": ["Aligned by the mean electrostatic potential, HSE06's valence-band top lies 0.25 eV below r²SCAN+rVV10's, and its conduction-band bottom 0.12 eV above r²SCAN+rVV10's, whose gap is 1.71 eV with the supercell's settings. These values leave out spin–orbit coupling, which narrows the ground state's gap by 0.24 eV. Unless it is said below, a deep level stays put while those edges move, so its depth changes by that edge's shift.", "The level (+2/0) takes more than one electron at once, but there the charge +1 lies 0.06 eV higher, so near that a negative U isn't shown. No negative state was found to be stable in the gap (though the crossing (0/−2) lies only 0.18 eV inside the conduction band).", "At a charge of 0, it has 3 Mg at 2.71 to 2.83 Å and 1 Te at 2.82 Å, and one Te atom has moved 1.6 Å away from it. At a charge of +2, it has 2 Te at 2.74 to 2.87 Å and 2 Mg at 2.84 to 3.20 Å, and one Mg atom has moved 1.5 Å away from it. At a charge of +3, with one unpaired electron and 75% of the atoms' spin on three Te, it has 3 Te at 2.76 to 3.11 Å and 1 Mg at 3.32 Å, and one Mg atom has moved 2.6 Å away from it.", "At a charge of −2 it or the atoms near it can rearrange, but the best such structure that was found misses being stable by 0.35 eV where it comes nearest: it has 2 Hg at 2.71 to 2.76 Å and 2 Mg at 2.87 to 3.06 Å, and one Te atom has moved 1.1 Å away from it.", "These energies put the crystal 12 meV per atom above its competing phases of other formulas, which is within the functional's error, so it is taken as level with them, which narrows the chemical potentials' range or fixes them. From its element at 0 K, whatever else that would form, it costs 0.09 eV less.", "At a charge of +2 the defect can capture an electron from the conduction-band bottom, which frees 1.66 eV. The atoms then rearrange, by 56.0 amu^½ Å in mass-weighted distance, and give 0.66 eV to phonons, so the emission peaks at 1.00 eV. Of that relaxation, 0.05 eV is the correction for the cell's size, mostly for the ions' polarisation beyond it. The motion and its forces are only those within the cell. An atom moves by 1.5 Å or more, so that distance is too long if a like site lies nearer. By the forces that set off that motion, the phonons' mean energy is 13 meV, and so the Huang–Rhys factor is 51. That makes the band 0.22 eV wide at half its height in the cold, and 0.44 eV at 300 K. The two states' parabolas cross 0.38 eV up, which is the classical barrier to capture without light. Any error in HSE06's gap passes into these energies. This capture is at the level (+2/+1), 0.42 eV above the valence-band top and 1.66 eV below the conduction-band bottom. That isn't among the levels above, since the state at a charge of +1 misses being stable by 0.06 eV where it comes nearest. In that state, with one unpaired electron and 40% of the atoms' spin on one Te, it has 2 Te at 2.75 to 3.25 Å, 1 Hg at 2.92 Å and 2 Mg at 3.13 to 3.21 Å, and one Te atom has moved 1.2 Å away from it. One pair of parabolas doesn't describe so long a move, so the phonons' energy, the Huang–Rhys factor and the barrier can't be trusted. In our tests in GaN, this method's emission peaks were 0.15 to 0.9 eV too low.", "At a charge of −2 at least one starting structure didn't settle, or rearranged the whole cell, and is left out. That near the valence-band top, and at so high a charge, (+3/+2) may not lie in the gap at all, given the error of the correction for the cell's size.", "At a charge of +4, where it isn't stable, the last carriers may be the band's own, which only so small a cell holds near the defect. The size correction reaches 2.9 eV, so the energy at a charge of +4 and +3 is less sure. The level (+3/+2) lies inside r²SCAN's own valence band, and would leave the gap if it moved with that edge to HSE06's. Each charge's spin was chosen at a k-point that splits degenerate levels, and in PBEsol unless another came close there, so a higher one may be the true one. Only its likeliest places were calculated, so a lower one may have been missed. At a charge of +3 it has pushed one Mg so far that it may have taken that atom's site, and left that atom as the interstitial. The two may then cost less apart. Only the nearest neighbours are listed, so longer bonds may be left out."]}, "run_times": {"this_property": ["Our DFT code, r²SCAN single point, 2 runs (12 atoms): 13 s (3×3×3 k-mesh) and 30 s (96 k-points) on 4 vCPUs (AMD EPYC).", "Our DFT code, r²SCAN single point with band energies (12 atoms, 3×3×3 k-mesh, bands at 80 k-points): 18 s on 16 vCPUs (AMD EPYC).", "Our DFT code, r²SCAN single point with band energies, 4 runs (12 atoms): from 15 s (3×3×3 k-mesh, bands at 8 k-points) to 34 s (60 k-points, bands at 4 k-points) on 4 vCPUs (AMD EPYC), summing to 85 s.", "Our DFT code, HSE06 single point with band energies (12 atoms, 3×3×3 k-mesh, bands at 3 k-points): 2.5 min on 16 vCPUs (AMD EPYC).", "Our DFT code, r²SCAN DFPT Γ-point phonons, permittivity and Born charges with their ground state (12 atoms, 36 k-points, 6×6×6 k-mesh for the density and further k-points of its own for the field's response): 3.6 min on 16 vCPUs (AMD EPYC).", "pydefect, finite-size charge corrections, 26 runs: 2 to 3 s each on 4 vCPUs (AMD EPYC), summing to 73 s.", "Its runs, timed or not, include those on the perfect crystal, and any on an element, but not those behind its hull of competing phases."]}}